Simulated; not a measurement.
{"formula": "Fe6GeSi", "space_group": "P4/mmm", "property": "plasma frequency and Fermi velocity", "method": {"name": "r²SCAN", "program": "The DFT code and BoltzTraP2 26.3.1", "known_error": "In our tests on 28 metals, its plasma frequencies missed the measured ones by 13% in the median and were mostly too high, most of all in the magnets Fe and FeSn, at 1.7 and 2.6 times the measured."}, "notes": ["BoltzTraP2 interpolated the bands from 1296 irreducible k-points. The sums over the Fermi surface are at 300 K, without spin–orbit coupling. The plasma frequency is Drude's, unscreened. All electrons are taken to have one mean free path λ, which isn't calculated. Correlations that make electrons heavier are left out.", "These are the figures of the magnetic order that is given, and can change much with that order.", "The remaining notes are on the crystal's structure and ground state.", "r²SCAN puts the magnetic metals Cr, Fe and Co too low in energy beside many of their compounds, so one that has been made can seem unstable, most of all where that element is among its competing phases.", "r²SCAN can give a metal moments that are too large, or that the real one lacks, and can choose the wrong order."], "caution": "The crystal's structure or ground state is in some doubt; see the notes after the results.", "structure": {"cell": {"a": 4.167, "c": 5.363}, "sites": [["Fe", "1a", 0, 0, 0], ["Fe", "1d", 0.5, 0.5, 0.5], ["Fe", "4i", 0, 0.5, 0.2419], ["Ge", "1b", 0, 0, 0.5], ["Si", "1c", 0.5, 0.5, 0]], "relaxed_in": "r²SCAN", "starting_structure": "a calculated one from the Open Quantum Materials Database"}, "values": {"plasma_frequency_eV": 5.9, "rms_fermi_velocity_1e5_m_per_s": 4.62, "resistivity_times_mean_free_path_1e-16_ohm_m2": 8.25, "lowest_plasma_frequency_eV": 5.81, "highest_plasma_frequency_eV": 5.94, "resistivity_times_mean_free_path_along_best_axis_1e-16_ohm_m2": 7.27, "resistivity_times_mean_free_path_along_worst_axis_1e-16_ohm_m2": 8.85, "spin_polarisation_of_current_percent": 64}, "ground_state": {"method": "r²SCAN", "program": "dft", "energy_above_hull_meV_per_atom": 40, "magnetic_order": "ferromagnetic"}, "notes_on_the_results": {"notes": ["The plasma frequency is 5.94 eV in the ab plane and 5.81 along c, with a root mean square of 5.90.", "The resistivity times λ is 8.85 × 10⁻¹⁶ Ω m² in the ab plane and 7.27 along c, with a harmonic mean of 8.25.", "The mean plasma frequency is 5.34 eV for the majority spin and 2.50 eV for the minority spin, which add in squares. In these sums the two spins have 0.19 and 0.54 states per eV and atom, with root-mean-square velocities of 8.23 and 2.27 × 10⁵ m/s. With one relaxation time, the current's spin polarisation is 64%, in favour of the majority spin.", "The remaining notes are on the crystal's structure and ground state.", "Another structure of this formula, one built by analogy with a form of Ni₆GeSi, in space group P4/mmm too but with its atoms arranged differently, lies 32 meV per atom below the crystal."]}, "run_times": {"this_property": ["r²SCAN single point with band energies, 9 runs (8 atoms, 972 k-points, spin-polarised): from 7 s (bands at 90 k-points) to 27 s (bands at 320 k-points) on 16 vCPUs (AMD EPYC), summing to 2.6 min.", "BoltzTraP2, band interpolation and Boltzmann transport, 4 runs (8 atoms): from 24 s (12 bands, 90 irreducible k-points) to 35 s (13 bands, 1,296 irreducible k-points) on 4 vCPUs (Intel Xeon), summing to 1.9 min.", "Together these used 49 vCPU-minutes."]}}